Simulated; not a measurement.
{"formula": "Co(OH)2", "space_group": "C2/m", "property": "magnetic ordering temperature, exchange couplings and magnons", "method": {"name": "r²SCAN+U+rVV10 (U = 2.3 eV on Co) fit to collinear orders' energies, with a classical Monte Carlo", "program": "The DFT code and UppASD 6.0.2", "known_error": "On oxides and fluorides with a U it was mostly too low, and came within a quarter of the measured ordering temperature for 7 of 9 in our first test but only 1 of 11 in a second, where it gave 0.1 to 2 times the measured one, and it was far too high for a ferromagnetic iodide."}, "notes": ["These values belong to the calculated collinear order, which may well not be the real one, and another order would have others.", "The couplings are from the energies of collinear orders, with the relaxed crystal held. 32 runs were made, in cells of up to 40 atoms. The k-meshes have 90 to 384 points.", "The model leaves out anisotropy, which can hold a collinear order against a small gain.", "The Curie–Weiss temperature is much rougher than an ordering temperature, and can have the wrong sign where couplings compete.", "A coupling's neighbours are the number of such pairs that an atom of its first site has, on average.", "With the same couplings, quantum spins S would have mean-field and Curie–Weiss temperatures (S + 1)/S times as large as these classical ones.", "With a U the couplings and magnons may still be too strong. Classical spins order too low, which can hide that in the temperature.", "The remaining notes are on the crystal's structure and ground state.", "In our tests on oxides, the gap in r²SCAN with a U missed measured ones by 0.5 eV on average, and was about as often too wide as too narrow.", "r²SCAN+U+rVV10 can choose the wrong magnetic order, or give one to a crystal that really has none.", "With a U, an order of the d orbitals can distort a crystal far more than it really does."], "caution": "Some of these results are doubtful; see the notes after them.", "structure": {"cell": {"a": 5.503, "b": 3.165, "c": 4.53, "beta": 91.09}, "sites": [["Co", "2a", 0, 0, 0], ["O", "4i", 0.3349, 0, 0.7691], ["H", "4i", 0.3355, 0, 0.5563]], "relaxed_in": "r²SCAN+U+rVV10 (U = 2.3 eV on Co)", "starting_structure": "a calculated one from the Materials Project"}, "values": {"neel_temperature_K": null, "mean_field_temperature_K": null, "curie_weiss_temperature_K": 13, "model_keeps_the_order": false, "magnon_bandwidth_meV": null, "mean_spins_with_what_they_induce_μB": {"Co": 3.0}, "chief_couplings": [{"pair": "Co–Co", "distance_Å": 3.17, "neighbours": 2, "spins": "parallel", "J_meV": 2.21}, {"pair": "Co–Co", "distance_Å": 3.17, "neighbours": 4, "spins": "parallel", "J_meV": 0.21}, {"pair": "Co–Co", "distance_Å": 4.53, "neighbours": 2, "spins": "opposed", "J_meV": -0.02}, {"pair": "Co–Co", "distance_Å": 5.49, "neighbours": 2, "spins": "parallel", "J_meV": 0.06}, {"pair": "Co–Co", "distance_Å": 5.49, "neighbours": 4, "spins": "parallel", "J_meV": 0.03}, {"pair": "Co–Co", "distance_Å": 5.49, "neighbours": 4, "spins": "opposed", "J_meV": 0.01}, {"pair": "Co–Co", "distance_Å": 5.53, "neighbours": 4, "spins": "opposed", "J_meV": -0.02}, {"pair": "Co–Co", "distance_Å": 5.57, "neighbours": 4, "spins": "opposed", "J_meV": 0.04}, {"pair": "Co–Co", "distance_Å": 6.33, "neighbours": 2, "spins": "parallel", "J_meV": -0.24}, {"pair": "Co–Co", "distance_Å": 6.35, "neighbours": 4, "spins": "parallel", "J_meV": -0.2}, {"pair": "Co–Co", "distance_Å": 7.08, "neighbours": 4, "spins": "opposed", "J_meV": -0.16}, {"pair": "Co–Co", "distance_Å": 7.15, "neighbours": 4, "spins": "opposed", "J_meV": 0.0}, {"pair": "Co–Co", "distance_Å": 7.19, "neighbours": 2, "spins": "opposed", "J_meV": -0.17}]}, "ground_state": {"method": "r²SCAN+U+rVV10", "program": "dft", "energy_above_hull_meV_per_atom": 0, "magnetic_order": "antiferromagnetic"}, "notes_on_the_results": {"notes": ["They are fitted to E = −Σ J e·e over pairs of unit vectors, so a positive J favours parallel spins. There are 14 couplings, out to 7.2 Å, which take in those of longer bonds. Of the couplings, 1 is too small to tell from none, and taken as none. The fit misses the energies by 0.01 meV per spin, where those energies span 5.7 meV per spin.", "All of one atom's couplings add up to: Co +5.13 meV. In such a sum each counts as positive where it favours this order. In the model, parallel spins lie 0.93 meV per spin above this order, with the structure held.", "Cooled in UppASD, the model ends in a spiral or canted state, 0.13 meV per spin below this order. That gain is 4.7% of the cooled state's energy. In that state the Co–Co pairs at 3.17 Å that are parallel in this order have a mean cosine of +0.33, and the Co–Co pairs at 6.35 Å that are parallel in this order have a mean cosine of −1.00.", "In a classical Monte Carlo (UppASD) the cooled state orders at 11 K, against 21 K in mean field. Since that state isn't the collinear order that was calculated, neither of its temperatures is given as a value.", "The remaining notes are on the crystal's structure and ground state.", "The crystal's relaxation began in space group P-3m1 with 5 atoms in the primitive cell, and didn't keep that symmetry."]}, "run_times": {"this_property": ["r²SCAN+U+rVV10 single point, 32 runs (spin-polarised): from 6 s (10 atoms, 384 k-points) to 2.2 min (20 atoms, 192 k-points) on 16 vCPUs (Intel Xeon), summing to 19 min.", "UppASD, classical Heisenberg Monte Carlo temperature scan with the model's ground state (2 spins and 42 couplings per cell, supercells of some thousands of spins): 54 s on 16 vCPUs (AMD EPYC).", "Together these used 5.4 vCPU-hours."]}}